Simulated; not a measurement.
{"formula": "MnTaWO6", "space_group": "P4_2nm", "property": "relaxed structure and formation energy", "method": {"name": "r²SCAN+U (U = 1.7 eV on Mn and 3 eV on W)", "program": "dft", "known_error": "On oxides and halides with a U in our tests, it missed measured formation enthalpies by 0.03 eV per atom and volumes by 1% on average. Its competing phases and elements may have used any of our builds. Put on one zero, their energies agreed within 0.13 meV per atom in nine of ten, but about one magnetic run in fifty ended in another state."}, "notes": ["A learned potential took the relaxation's first steps, and DFT finished it. No distortion of lower symmetry was looked for, except any that an order of spins or orbitals brings, so the crystal may be unstable against one.", "The values with spin–orbit coupling rest on a further run, with no atom moved and the spins started along c. All the others leave it out.", "The hull is built from a list of measured and predicted phases of these elements, in the same method. Most of those were relaxed by a learned potential and then loosely by DFT, which in a few left the potential's cell as it was.", "The energies of the metals with a U, and of O₂, F₂ and Cl₂, each have a shift that is fitted to measured formation enthalpies.", "A label such as O1 counts that element's sites, in the structure's order.", "The formation energy is relative to Mn's fitted energy, bcc Ta, W's fitted energy and O₂'s fitted energy.", "Our list of phases has no other structure of this formula, so none was compared.", "Its gap is called direct or indirect in the zone of the magnetic cell, which is twice as large as the crystal's primitive cell and folds its bands.", "The formation energy isn't corrected for spin–orbit coupling.", "The gap in r²SCAN+U may be too narrow, but a U on Mo or W can also open a gap in a crystal that is really a metal.", "The magnetic orders were compared without spin–orbit coupling, which is strong on W, and can change which is lowest.", "r²SCAN+U can choose the wrong magnetic order, or give one to a crystal that really has none."], "caution": "Some of these results are doubtful; see the notes after them.", "structure": {"cell": {"a": 4.717, "c": 9.438}, "sites": [["Mn", "2a", 0, 0, 0], ["Ta", "2a", 0, 0, 0.3395], ["W", "2a", 0, 0, 0.6681], ["O", "4c", 0.1873, 0.1873, 0.5009], ["O", "4c", 0.2081, 0.2081, 0.8233], ["O", "4c", 0.2141, 0.2141, 0.1831]], "relaxed_in": "r²SCAN+U (U = 1.7 eV on Mn and 3 eV on W)", "before_relaxation": {"source": "a calculated one from the Alexandria database", "space_group": "P4_2nm", "cell": {"a": 4.787, "c": 9.571}, "sites": [["Mn", "2a", 0, 0, 0], ["Ta", "2a", 0, 0, 0.3361], ["W", "2a", 0, 0, 0.6668], ["O", "4c", 0.1853, 0.1853, 0.4984], ["O", "4c", 0.2082, 0.2082, 0.8218], ["O", "4c", 0.2115, 0.2115, 0.1819]]}}, "values": {"formation_energy_eV_per_atom": -2.556, "energy_above_hull_meV_per_atom": 28, "band_gap_eV": 1.72, "gap_is_direct": false, "least_direct_gap_eV": 1.83, "density_g_per_cm3": 8.16, "volume_Å3_per_atom": 11.67, "magnetic_order": "antiferromagnetic", "kind_of_order_is_decided_in_this_method": true, "net_moment_μB_per_formula_unit": 0.0, "band_gap_with_spin_orbit_eV": 1.62, "dimensions_of_bonding": 3, "is_polar": true, "nearest_neighbours_Å": {"W–O": 1.91, "Ta–O": 1.95, "Mn–O": 2.09}, "neighbours": {"Mn": "6 O (2 at 2.09, 2 at 2.17 and 2 at 2.24 Å) [MnO₆ octahedron, angles 79 to 101°]", "Ta": "6 O (2 at 1.95, 2 at 1.97 and 2 at 2.05 Å) [TaO₆ octahedron, angles 79 to 97°]", "W": "6 O (2 at 1.91, 2 at 2.01 and 2 at 2.02 Å) [WO₆ octahedron, angles 77 to 98°]", "O1": "1 Ta at 1.97 Å, 1 W at 2.01 Å and 1 Mn at 2.09 Å", "O2": "1 Ta at 1.95 Å, 1 W at 2.02 Å and 1 Mn at 2.17 Å", "O3": "1 W at 1.91 Å, 1 Ta at 2.05 Å and 1 Mn at 2.24 Å"}, "shortest_distances_of_other_pairs_Å": {"Ta–W": 3.1, "Mn–W": 3.13, "Mn–Ta": 3.2}, "lowest_mixture_of_other_formulas": [{"formula": "MnTa2O6", "space_group": "Pbcn", "share_of_atoms": 0.5, "formation_energy_eV_per_atom": -3.002, "structure_is_from": "the Materials Project"}, {"formula": "MnWO4", "space_group": "P2/c", "share_of_atoms": 0.333, "formation_energy_eV_per_atom": -2.255, "structure_is_from": "the Materials Project"}, {"formula": "WO2", "space_group": "P4_2/mnm", "share_of_atoms": 0.167, "formation_energy_eV_per_atom": -1.988, "structure_is_from": "the Materials Project"}], "energy_above_that_mixture_meV_per_atom": 28}, "notes_on_the_results": {"notes": ["Through its 6 O, Mn shares edges with 1 Ta and 1 W, and corners with 4 Ta and 4 W. Through its 6 O, Ta shares edges with 1 Mn and 1 W, and corners with 4 Mn and 4 W. Through its 6 O, W shares edges with 1 Mn and 1 Ta, and corners with 4 Mn and 4 Ta.", "Occupations of the d shells' natural orbitals, out of 1 for each spin, with U = 1.7 eV on Mn and 3 eV on W: Mn, majority 0.99 × 3, 0.98, 0.97 and minority 0.11, 0.08, 0.03 × 2, 0.02; W, majority 0.97, 0.38, 0.34, 0.32, 0.30 and minority 0.36, 0.34, 0.26, 0.25, 0.18.", "The electrons with a U may settle in several states, and this is the lowest that a search found in this cell.", "Its band edges weren't searched for again with spin–orbit coupling, so its gap with that may be too wide."]}, "run_times": {"relaxation_and_ground_state": ["The learned potential PET-OMat, first guess at the structure, which DFT may not use (18 atoms): 12 s on 4 vCPUs (AMD EPYC).", "r²SCAN+U single point, 12 runs (spin-polarised): from 20 s (36 atoms, 16 k-points, light settings) to 57 s (18 atoms, 200 k-points) on 4 vCPUs (AMD EPYC), summing to 6.8 min.", "r²SCAN+U single point, 12 runs (spin-polarised): from 16 s (18 atoms, 256 k-points) to 37 s (36 atoms, 54 k-points, light settings) on 16 vCPUs (AMD EPYC), summing to 5.2 min.", "r²SCAN+U search for the lowest filling of the orbitals, 2 runs (spin-polarised, light settings): 28 s (36 atoms, 9 k-points) and 69 s (18 atoms, 18 k-points) on 4 vCPUs (AMD EPYC).", "r²SCAN+U relaxation, 4 runs (spin-polarised): from 16 s (18 atoms, 75 k-points, 6 steps) to 44 s (36 atoms, 36 k-points, 7 steps) on 16 vCPUs (AMD EPYC), summing to 1.9 min.", "r²SCAN+U single point with band energies, 5 runs (36 atoms, spin-polarised): from 20 s (3×3×3 k-mesh, bands at 11 k-points) to 61 s (100 k-points, bands at 41 k-points) on 16 vCPUs (AMD EPYC), summing to 3.5 min.", "r²SCAN+U+SOC single point with band energies (36 atoms, 3×3×3 k-mesh, bands at 11 k-points): 4.3 min on 16 vCPUs (AMD EPYC).", "Together these used 4.5 vCPU-hours."]}}